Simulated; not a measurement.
{"title": "HBr turning NH₂ into NH₃, on GaN(0001), with NH₂ on three in four of the top Ga atoms and NH₃ on the rest", "sort": "an anion's removal by an acid", "process": "chemical etching, by neutral molecules or atoms in a vacuum, with no ions, light or solvent", "equation": "*Ga + *NH₂ + HBr(g) → *Ga–Br + NH₃(g)", "notation": "A star marks an atom that is bound to the rest of the solid, a dot a dangling bond, and (g) one molecule or atom in the gas.", "surface": "GaN(0001), with NH₂ on three in four of the top Ga atoms and NH₃ on the rest.", "molecules": ["HBr, hydrogen bromide"], "series": [{"series": "A molecule parts over two of the surface's atoms (the proton's relay: none; the surface: GaN(0001), with NH₂ on three in four of the top Ga atoms and NH₃ on the rest; the atoms to which its halves are drawn: Ga and NH₂)", "what_changes": "the etchant", "here": "HBr"}, {"series": "A molecule parts over two of the surface's atoms (the etchant: HBr; the proton's relay: none; the atoms to which its halves are drawn: a cation and NH₂)", "what_changes": "the surface and its site", "here": "GaN(0001), with NH₂ on three in four of the top Ga atoms and NH₃ on the rest; Ga and NH₂"}], "method": {"slab": "The slab was cut from the bulk crystal, with 4 bilayers, and H on three in four of the back's N atoms, which fills its bands. The lowest 2 bilayers and those H are held. The best arrangements from annealing with the learned potential PET-MAD-S were at most 0.01 eV lower in DFT. For this record DFT relaxed all but the 57 held atoms of the slab's 144 (Ga₄₈N₆₀H₃₆), in a periodic cell of 11.01 by 11.01 Å at 120° (1.05 nm²) that is 27.5 Å high.", "dft": "Plane-wave PAW DFT, with a cutoff of 510 eV (around which the plane waves fade out), a 2×2 mesh of k-points shifted from Γ by 0.5 and 0.5 of a step, Gaussian smearing of 0.01 eV and a dipole correction. Each gas is one molecule in a box, at the same cutoff. Structures were converged on r²SCAN+rVV10's own forces, to 0.03 eV/Å unless a doubt says otherwise, by our optimiser, in which a learned potential only chooses the next point. Each energy is then a single point with a search for lower electronic states, magnetic ones included. The values in HSE06-D3(BJ), rev-vdW-DF2, RPBE and ωB97M-V are such single points on r²SCAN+rVV10's structures, and not those methods' own minima or saddles. RPBE has no dispersion term, so can put a state that dispersion binds, as it does a large adsorbed molecule, far too high.", "search": "Paths were searched with the potential PET-MAD (PET-MAD-S 1.6, learned from r²SCAN without spin), with D3(BJ) added. From 5 choices of reacting atoms it relaxed 179 poses with the bonds half made, tried to climb from 36 of them to saddles, and drove the bonds from 16 other starts, and found 16 paths, repeats included. The choices were of these sorts: over two bonded atoms; over two atoms that aren't bonded. 3 of the lowest paths were then tried in DFT. The record gives one that runs downhill from the gas if there is one, and otherwise the lowest, preferring those without side reactions. Each saddle has a negative curvature in DFT, and was followed down on both sides. A lower path, or another reaction altogether, may exist. Any barrier between the gas and the path's start wasn't searched for in DFT. Beside those counts, a second search from 37 new starts, with another learned potential, offered DFT two further paths. The lowest product was also sought by a second search, from new starts. DFT also relaxed an adsorbed form that an earlier search had met on this surface, for this step or another. That gave the adsorbed complex.", "zero_point_terms": "They are harmonic, from the vibrations of 18 atoms at and around the reacting bonds, with all the others held.", "warnings": "The optimiser's points go through the program's interface for dynamics, which can warn of a trajectory's energy whenever the search jumps to an unrelated structure. A real change of electronic state at a given structure shows against its single point, and is then listed as a doubt."}, "known_errors": ["This sort of step hasn't been checked against measurements. Where 17 saddles from the same search were set against experiments, mostly for small molecules on silicon and metals, r²SCAN+rVV10's energy from the gas was off by 0.38 eV on average (70% of their mean size), and too low in 16.", "In a random 44 steps with a whole barrier, a harder search from another seed moved that by a mean 0.04 eV (3%), and lowered no highest saddle by over 0.05 eV, but in two it found only a barrier 0.3 or 0.5 eV (5 or 48%) higher. Of eight with a partial or stray path, it lowered one by 1.05 eV (75% of those barriers' mean). Of 11 with no barrier, it gave a saddle in one. ", "Energies are electronic ones, extrapolated to no smearing, with no zero-point, thermal or entropy terms and no spin–orbit coupling. They hold for this slab and coverage, and the slab's size wasn't varied for this case."], "doubts": ["The slab is undoped, so the field of the crystal's spontaneous polarisation isn't screened by carriers.", "Some of these results are doubtful; see the notes after them."], "reacting_bonds": {"mechanism_searched": "The molecule's Br goes to Ga. Its H goes to NH₂, which leaves as NH₃.", "site_and_mechanism": "over two atoms that aren't bonded", "bonds_to_form": ["Ga86–Br145", "N113–H146"], "bonds_to_break": ["Br145–H146"], "bonds_free_to_break_or_stay": ["N113–Ga87"]}, "outcome": "Two saddles were found on the path.", "values": [{"quantity": "barrier, for a later part of the step", "definition": "The energy of saddle 1 less that of the adsorbed complex. It's the path's largest rise from a minimum to a later saddle. The path itself starts 0.25 eV above the latter, and no barrier between those two was calculated.", "eV": {"r²SCAN+rVV10": 1.42, "HSE06-D3(BJ)": 1.47, "rev-vdW-DF2": 1.34, "RPBE": 1.35, "ωB97M-V": 1.41}, "agreement": "The slab's 4 methods with dispersion span 0.13 eV, or 9% of r²SCAN+rVV10's value.", "zero_point_term_to_add_eV": {"r²SCAN+rVV10": -0.01}}, {"quantity": "saddle's energy from the gas, for a later part of the step", "definition": "The energy of saddle 1 less that of the reactants apart. It's negative where the saddle lies below the gas's level.", "eV": {"r²SCAN+rVV10": 0.09, "HSE06-D3(BJ)": 0.04, "rev-vdW-DF2": 0.13, "RPBE": 0.54, "ωB97M-V": 0.22}, "agreement": "The slab's 4 methods with dispersion agree on the sign, and span 0.18 eV. RPBE, without dispersion, has the same sign as r²SCAN+rVV10.", "zero_point_term_to_add_eV": {"r²SCAN+rVV10": 0.21}}, {"quantity": "reverse barrier, for a part of the step", "definition": "The energy of saddle 1 less that of the path's end. It's the largest such rise on the way back from the path's end.", "eV": {"r²SCAN+rVV10": 0.87, "HSE06-D3(BJ)": 0.91, "rev-vdW-DF2": 0.82, "RPBE": 0.88, "ωB97M-V": 0.95}, "agreement": "The slab's 4 methods with dispersion span 0.13 eV, or 15% of r²SCAN+rVV10's value.", "zero_point_term_to_add_eV": {"r²SCAN+rVV10": 0.06}}, {"quantity": "largest rise", "definition": "Each method's own largest rise from one state to a later one, between the reactants and the products, among the states that it calculated. In r²SCAN+rVV10 it's from the adsorbed complex to the products apart.", "eV": null, "withheld_because": ["The path frees another molecule than the named one, so the surface after the step has lost both."]}, {"quantity": "adsorption energy", "definition": "The energy of the adsorbed complex less that of the reactants apart. It's negative where the gas binds, and includes a proton's move to a base. Only places near the reacting sites were searched.", "eV": {"r²SCAN+rVV10": -1.34, "HSE06-D3(BJ)": -1.44, "rev-vdW-DF2": -1.21, "RPBE": -0.81, "ωB97M-V": -1.2}, "agreement": "The slab's 4 methods with dispersion agree on the sign, and span 0.24 eV, or 18% of r²SCAN+rVV10's value. RPBE, without dispersion, has the same sign as r²SCAN+rVV10.", "zero_point_term_to_add_eV": {"r²SCAN+rVV10": 0.22}}, {"quantity": "reaction energy", "definition": "The energy of the products apart less that of the reactants apart. It's negative where the step releases energy. The surface after was relaxed from this path's end, and may not be in its lowest form.", "eV": null, "withheld_because": ["The path frees another molecule than the named one, so the surface after the step has lost both."]}, {"quantity": "reaction energy to the lowest product found", "definition": "The same equation's energy, to the lowest product of a separate search over sites and conformers, which a learned potential proposed and DFT relaxed. No path to that product was calculated. This case's series take this value. Its route or site: over two bonded atoms. In it Ga86 is bonded to N77, N73, N74 and Br145; Br145 is bonded to Ga86.", "eV": {"r²SCAN+rVV10": -1.29, "HSE06-D3(BJ)": -1.42, "rev-vdW-DF2": -1.23, "RPBE": -1.13, "ωB97M-V": -1.29}, "agreement": "The slab's 4 methods with dispersion agree on the sign, and span 0.19 eV, or 15% of r²SCAN+rVV10's value. RPBE, without dispersion, has the same sign as r²SCAN+rVV10."}, {"quantity": "reaction energy before anything leaves", "definition": "The energy of the path's end less that of the reactants apart.", "eV": {"r²SCAN+rVV10": -0.78, "HSE06-D3(BJ)": -0.88, "rev-vdW-DF2": -0.69, "RPBE": -0.34, "ωB97M-V": -0.74}, "agreement": "The slab's 4 methods with dispersion agree on the sign, and span 0.19 eV, or 24% of r²SCAN+rVV10's value. RPBE, without dispersion, has the same sign as r²SCAN+rVV10.", "zero_point_term_to_add_eV": {"r²SCAN+rVV10": 0.15}}, {"quantity": "desorption energy of what leaves", "definition": "The energy of the products apart less that of the path's end. It includes the surface's relaxation afterwards, and no barrier to it was searched for.", "eV": null, "withheld_because": ["The path frees another molecule than the named one, so the surface after the step has lost both."]}], "rate_constants": {"about": "log₁₀ of rates in s⁻¹ over one saddle at one site, by harmonic transition-state theory. Each takes its method's energies, and r²SCAN+rVV10's quantum vibrations of the atoms that the zero-point terms cover, with those under 50 cm⁻¹ raised to that. The spread is that of the methods with dispersion. It isn't the whole error, since tunnelling, other paths, anharmonic motion and the other atoms' entropy are left out. None is given where a barrier is too low for the theory, or from a molecule that the method binds by under 3kT. They haven't been checked against measurements, and aren't rates of growth or etching.", "tables": [{"of": "From the gas over saddle 1. It's for a free site and an ideal gas at 1 Torr, and holds while adsorbed molecules mostly desorb again. None is given where they would mostly fill the site. That saddle is only a later part's, and an earlier one may lie higher.", "rates": [{"celsius": 250, "log10_per_second": {"r²SCAN+rVV10": null, "HSE06-D3(BJ)": null, "rev-vdW-DF2": -0.9, "RPBE": -4.9, "ωB97M-V": -1.8}}, {"celsius": 600, "log10_per_second": {"r²SCAN+rVV10": 0.6, "HSE06-D3(BJ)": 0.8, "rev-vdW-DF2": 0.3, "RPBE": -2.1, "ωB97M-V": -0.2}, "spread_in_decades": 1.0}]}, {"of": "From the adsorbed complex over saddle 1. That saddle is only a later part's, and an earlier one may lie higher.", "rates": [{"celsius": 25, "log10_per_second": {"r²SCAN+rVV10": -11.2, "HSE06-D3(BJ)": -12.1, "rev-vdW-DF2": -9.7, "RPBE": -9.9, "ωB97M-V": -11.0}, "spread_in_decades": 2.4}, {"celsius": 250, "log10_per_second": {"r²SCAN+rVV10": -0.8, "HSE06-D3(BJ)": -1.3, "rev-vdW-DF2": 0.1, "RPBE": -0.1, "ωB97M-V": -0.7}, "spread_in_decades": 1.4}, {"celsius": 600, "log10_per_second": {"r²SCAN+rVV10": 4.8, "HSE06-D3(BJ)": 4.5, "rev-vdW-DF2": 5.3, "RPBE": 5.2, "ωB97M-V": 4.8}, "spread_in_decades": 0.8}]}, {"of": "Backwards from the path's end over saddle 1. The molecule can desorb instead, so this doesn't rank gases by how readily they react. That saddle is only a later part's, and an earlier one may lie higher.", "rates": [{"celsius": 25, "log10_per_second": {"r²SCAN+rVV10": -3.7, "HSE06-D3(BJ)": -4.5, "rev-vdW-DF2": -2.9, "RPBE": -4.0, "ωB97M-V": -5.2}, "spread_in_decades": 2.3}, {"celsius": 250, "log10_per_second": {"r²SCAN+rVV10": 2.8, "HSE06-D3(BJ)": 2.4, "rev-vdW-DF2": 3.3, "RPBE": 2.7, "ωB97M-V": 2.0}, "spread_in_decades": 1.3}, {"celsius": 600, "log10_per_second": {"r²SCAN+rVV10": 6.3, "HSE06-D3(BJ)": 6.0, "rev-vdW-DF2": 6.6, "RPBE": 6.2, "ωB97M-V": 5.8}, "spread_in_decades": 0.8}]}]}, "notes": ["In the adsorbed complex a proton is already shared or has passed to a base, and no other bond has changed. That is the lowest state found before the highest saddle.", "The first search's path had its top at +0.09 eV from the reactants apart in r²SCAN+rVV10, and a saddle at which none of the step's bonds was clearly changing. So the search was repeated from another seed. That gave a path whose saddles and end reach +0.09 eV. It was less sound or not clearly better, so this record gives the first."], "states": {"about": "All of these are r²SCAN+rVV10's, unless a key names another method. An atom's number is its place in the cell, and a bonded neighbour is any atom within about 1.3 times the sum of the covalent radii, which at a saddle can be a mere contact. Energies count from the surface before the step, with any arriving gas far away. An imaginary wavenumber is from DFT's curvature along a direction that the optimiser's model gave, so its size is a lower limit. Stiff vibrations are the harmonic ones above 1300 cm⁻¹, of the atoms around the reacting bonds alone. A slab's gap and edges are those of the whole thin slab at its k-points, surface states and underside included, so they aren't the material's own. Those points omit Γ, so they can overstate even the slab's gap, and serve only to compare states. Where a molecule has no bound empty level, its LUMO is a state of its box. The dipole is the whole cell's, and is positive where its positive end is on top.", "in_order": [{"state": "the surface before the step", "is": "a minimum", "lengths_Å": {"N113–Ga87": 1.91}, "bonded_neighbours_Å": {"Ga86": "N110 1.91, N77 1.94, N73 1.95, N74 1.96", "Ga87": "N113 1.91, N75 1.94, N74 1.95, N83 1.96", "N113": "H114 1.01, H115 1.01, Ga87 1.91"}, "bader_charges_e": {"Ga86": 1.69, "Ga87": 1.69, "N113": -1.29}, "gap_eV": {"r²SCAN+rVV10": 3.07, "HSE06-D3(BJ)": 3.78}, "band_edges_from_the_vacuum_eV": {"r²SCAN+rVV10": {"highest_filled": -5.35, "lowest_empty": -2.28}, "HSE06-D3(BJ)": {"highest_filled": -5.89, "lowest_empty": -2.11}}, "dipole_e_Å": -0.53}, {"state": "the arriving gas", "is": "a molecule of HBr", "lengths_Å": {"Br145–H146": 1.42}, "stiff_vibrations_per_cm": [2637], "bonded_neighbours_Å": {"Br145": "H146 1.42", "H146": "Br145 1.42"}, "bader_charges_e": {"Br145": -0.13, "H146": 0.13}, "homo_lumo_gap_eV": {"r²SCAN+rVV10": 6.8, "HSE06-D3(BJ)": 7.31}}, {"state": "the adsorbed complex", "is": "a minimum off the path, the lowest that was found before the step's heavy atoms react, which may lie at another site", "energy_eV": -1.34, "lengths_Å": {"Br145–H146": 2.15, "H146–N113": 1.05, "Br145–H125": 2.19}, "bonded_neighbours_Å": {"N113": "H115 1.03, H114 1.03, H146 1.05, Ga87 1.98", "H125": "N122 1.04", "Br145": "none", "H146": "N113 1.05"}, "bader_charges_e": {"N113": -1.28, "H125": 0.45, "Br145": -0.75, "H146": 0.45, "sum over the atoms from the gas": -0.3}, "gap_eV": {"r²SCAN+rVV10": 2.44, "HSE06-D3(BJ)": 3.06}, "dipole_e_Å": -1.48}, {"state": "the path's start", "is": "a minimum", "energy_eV": -1.08, "lengths_Å": {"Ga86–Br145": 4.81, "N113–H146": 1.06, "Br145–H146": 3.25, "N113–Ga87": 1.97}}, {"state": "saddle 1", "is": "a saddle", "energy_eV": 0.09, "lengths_Å": {"Ga86–Br145": 4.1, "N113–H146": 1.06, "Br145–H146": 3.62, "N113–Ga87": 1.99}, "angles_deg": {"H146–Br145–Ga86": 71, "Br145–H146–N113": 62, "Ga87–N113–H146": 104}, "imaginary_wavenumber_per_cm": 147, "bonded_neighbours_Å": {"Ga86": "N77 1.93, N110 1.94, N73 1.94, N74 1.96", "Ga87": "N83 1.92, N75 1.93, N74 1.94, N113 1.99", "N113": "H115 1.02, H114 1.04, H146 1.06, Ga87 1.99", "Br145": "none", "H146": "N113 1.06"}, "bader_charges_e": {"Ga86": 1.66, "Ga87": 1.69, "N113": -1.26, "Br145": -0.77, "H146": 0.48}, "gap_eV": {"r²SCAN+rVV10": 2.78, "HSE06-D3(BJ)": 3.43}, "dipole_e_Å": -1.13, "other_bonds_since_the_reactants": "Ga85–N110 formed, and Ga85–N106 parted"}, {"state": "intermediate 1", "is": "a minimum", "energy_eV": -0.27, "lengths_Å": {"Ga86–Br145": 3.73, "N113–H146": 1.07, "Br145–H146": 3.7, "N113–Ga87": 1.98}, "other_bonds_since_the_reactants": "Ga85–N110 formed, and Ga85–N106 parted"}, {"state": "saddle 2", "is": "a saddle", "energy_eV": -0.18, "lengths_Å": {"Ga86–Br145": 2.97, "N113–H146": 1.06, "Br145–H146": 3.56, "N113–Ga87": 1.98}, "angles_deg": {"H146–Br145–Ga86": 87, "Br145–H146–N113": 64, "Ga87–N113–H146": 105}, "imaginary_wavenumber_per_cm": 51, "bonded_neighbours_Å": {"Ga86": "N73 1.93, N77 1.94, N74 2.04, N110 2.32, Br145 2.97", "Ga87": "N83 1.93, N75 1.93, N74 1.94, N113 1.98", "N113": "H114 1.02, H115 1.03, H146 1.06, Ga87 1.98", "Br145": "Ga86 2.97", "H146": "N113 1.06"}, "bader_charges_e": {"Ga86": 1.64, "Ga87": 1.68, "N113": -1.29, "Br145": -0.7, "H146": 0.47}, "gap_eV": {"r²SCAN+rVV10": 3.02, "HSE06-D3(BJ)": 3.75}, "dipole_e_Å": -0.68, "other_bonds_since_the_reactants": "Ga85–N110 formed, and Ga85–N106 and Ga86–N110 parted"}, {"state": "the path's end", "is": "a minimum", "energy_eV": -0.78, "lengths_Å": {"Ga86–Br145": 2.47, "N113–H146": 1.06, "Br145–H146": 3.6, "N113–Ga87": 1.98}, "bonded_neighbours_Å": {"Ga86": "N73 1.91, N77 1.92, N74 1.94, Br145 2.47", "Ga87": "N83 1.92, N75 1.92, N74 1.93, N113 1.98", "N113": "H114 1.01, H115 1.04, H146 1.06, Ga87 1.98", "Br145": "Ga86 2.47", "H146": "N113 1.06"}, "bader_charges_e": {"Ga86": 1.61, "Ga87": 1.69, "N113": -1.28, "Br145": -0.62, "H146": 0.47}, "gap_eV": {"r²SCAN+rVV10": 2.41, "HSE06-D3(BJ)": 3.21}, "dipole_e_Å": -0.41, "other_bonds_since_the_reactants": "Ga85–N110 formed, and Ga85–N106 and Ga86–N110 parted"}, {"state": "the surface after the step", "is": "a minimum", "lengths_Å": {"Ga86–Br145": 2.41}, "stiff_vibrations_per_cm": [1520, 1614, 3422, 3508, 3586, 3604], "bonded_neighbours_Å": {"Ga86": "N73 1.92, N77 1.93, N74 1.96, Br145 2.41", "Ga87": "N75 1.86, N83 1.88, N74 1.88", "Br145": "Ga86 2.41"}, "bader_charges_e": {"Ga86": 1.61, "Ga87": 1.59, "Br145": -0.61}, "gap_eV": {"r²SCAN+rVV10": 2.16, "HSE06-D3(BJ)": 2.98}, "band_edges_from_the_vacuum_eV": {"r²SCAN+rVV10": {"highest_filled": -4.72, "lowest_empty": -2.56}, "HSE06-D3(BJ)": {"highest_filled": -5.36, "lowest_empty": -2.38}}, "dipole_e_Å": -0.67, "other_bonds_since_the_reactants": "Ga85–N110 formed, and Ga85–N106 and Ga86–N110 parted"}, {"state": "the leaving gas", "is": "a molecule of NH₃", "lengths_Å": {"N113–H146": 1.01}, "stiff_vibrations_per_cm": [1669, 1669, 3474, 3591, 3592], "bonded_neighbours_Å": {"N113": "H114 1.01, H146 1.01, H115 1.01", "H146": "N113 1.01"}, "bader_charges_e": {"N113": -1.05, "H146": 0.35}, "homo_lumo_gap_eV": {"r²SCAN+rVV10": 6.23, "HSE06-D3(BJ)": 6.76}}]}, "structures": {"about": "Positions in Å of the reacting groups and the atoms that hold them, with the vacuum along +z. The minima and saddles are r²SCAN+rVV10's. The slab is periodic in its plane, so two bonded atoms may be printed a cell apart.", "the path's start": "N73 -1.85 6.36 14.72; N74 -1.83 9.52 14.75; N75 -4.58 11.13 14.72; N77 0.92 7.94 14.74; N83 -4.59 7.94 14.73; Ga86 -0.91 7.92 15.41; Ga87 -3.67 9.53 15.30; N110 -0.78 7.73 17.28; N113 -3.77 9.73 17.25; H114 -3.11 9.33 17.96; H115 -4.69 9.53 17.62; Br145 -2.13 9.28 19.86; H146 -3.64 10.77 17.39", "saddle 1": "N73 -1.93 6.32 14.58; N74 -1.80 9.48 14.79; N75 -4.58 11.12 14.74; N77 0.94 7.93 14.71; N83 -4.59 7.96 14.72; Ga86 -0.90 7.81 15.27; Ga87 -3.66 9.53 15.31; N110 -0.77 6.61 16.80; N113 -3.62 9.69 17.30; H114 -2.85 9.23 17.83; H115 -4.50 9.41 17.73; Br145 -1.27 8.59 19.29; H146 -3.56 10.73 17.47", "saddle 2": "N73 -1.92 6.37 14.61; N74 -1.79 9.46 14.85; N75 -4.58 11.13 14.73; N77 0.91 7.92 14.80; N83 -4.59 7.97 14.72; Ga86 -0.89 7.74 15.50; Ga87 -3.66 9.54 15.33; N110 -0.75 5.87 16.85; N113 -3.81 9.83 17.29; H114 -3.24 9.24 17.90; H115 -4.81 9.86 17.55; Br145 -1.11 8.45 18.37; H146 -3.55 10.85 17.43", "the path's end": "N73 -1.84 6.35 14.74; N74 -1.83 9.54 14.76; N75 -4.60 11.14 14.72; N77 0.91 7.94 14.76; N83 -4.58 7.94 14.72; Ga86 -0.92 7.92 15.33; Ga87 -3.69 9.54 15.30; N110 -0.95 4.79 17.29; N113 -3.83 9.74 17.27; H114 -3.38 9.05 17.85; H115 -4.84 9.88 17.50; Br145 -1.02 8.09 17.80; H146 -3.46 10.72 17.45"}, "notes_on_the_results": {"doubts": ["On the surface after the step, a further molecule has come loose.", "At the path's start Br145–H146 parted already. No saddle was located for that, and one may lie higher.", "At saddle 1 none of the step's own bonds is clearly forming or breaking: each is either well beyond a bond's length or little changed by the unstable mode, in which H108 moves most. So it's either a very loose saddle or that of another motion on the way, such as a group's turning. Values that rest on it are this path's, and a better path may lie lower."]}, "run_times": ["search for the step's paths with the learned potential PET-MAD and D3(BJ), 2 runs (146 atoms): 4,730 to 10,015 s each on 16 vCPUs (AMD EPYC, Intel Xeon).", "starts for a second search with the learned potential PET-MAD and D3(BJ), 2 runs (146 atoms): 391 to 422 s each on 8 vCPUs (Intel Xeon).", "searches for saddles and their ends with a learned potential, and not DFT, 2 runs (146 atoms): 119 to 122 s each on one shared H100.", "single points on a second search's paths with the learned potential PET-MAD and D3(BJ), 2 runs (146 atoms): 232 to 302 s each on 4 vCPUs (AMD EPYC, Intel Xeon).", "r²SCAN+rVV10 relaxation, with the learned potential PET-MAD choosing the steps, 11 runs (142 to 146 atoms): 69 to 912 s each on 16 vCPUs (AMD EPYC, AMD EPYC 9755, Intel Xeon).", "r²SCAN+rVV10 single point, with a search for lower electronic states, 21 runs (142 to 146 atoms): 110 to 288 s each on 16 vCPUs (AMD EPYC, Intel Xeon).", "r²SCAN+rVV10 relaxation of a molecule in the DFT code, with the learned potential PET-MAD choosing the steps, 4 runs (2 to 4 atoms): 11 to 22 s each on 8 vCPUs (AMD EPYC, Intel Xeon).", "r²SCAN+rVV10 single point of a molecule in the DFT code, with a search for lower electronic states, 4 runs (2 to 4 atoms): 11 to 24 s each on 8 vCPUs (AMD EPYC, Intel Xeon).", "r²SCAN+rVV10 search for saddles and their ends in the DFT code, with the learned potential PET-MAD choosing the steps, 6 runs (146 atoms): 885 to 6,002 s each on 16 vCPUs (AMD EPYC, Intel Xeon).", "search for the lowest product with the learned potential PET-MAD and D3(BJ) (146 atoms): 538 s on 16 vCPUs (AMD EPYC).", "first guesses at the step's saddles with the learned potential PET-MAD and D3(BJ) (146 atoms): 624 s on 16 vCPUs (AMD EPYC).", "relaxations with a learned potential, and not DFT (142 atoms): 23 s on one shared H100.", "checks of the proposed structures with the learned potential PET-MAD and D3(BJ) (146 atoms): 34 s on 8 vCPUs (AMD EPYC).", "relaxations with the learned potential PET-MAD and D3(BJ) (142 atoms): 55 s on 8 vCPUs (AMD EPYC).", "rev-vdW-DF2 single point, with a search for lower electronic states, 2 runs (142 to 144 atoms): 117 to 144 s each on 16 vCPUs (Intel Xeon, Intel Xeon 6975P-C).", "RPBE single point, with a search for lower electronic states, 2 runs (142 to 144 atoms): 82 to 128 s each on 16 vCPUs (AMD EPYC, Intel Xeon).", "HSE06-D3(BJ) single point, with a search for lower electronic states, 2 runs (142 to 144 atoms): 692 to 1,048 s each on 16 vCPUs (AMD EPYC, Intel Xeon).", "ωB97M-V single point, with a search for lower electronic states, 2 runs (142 to 144 atoms): 3,221 to 5,921 s each on 16 vCPUs (AMD EPYC, Intel Xeon).", "rev-vdW-DF2 single point of a molecule in the DFT code, with a search for lower electronic states, 2 runs (2 to 4 atoms): 11 to 12 s each on 8 vCPUs (AMD EPYC).", "RPBE single point of a molecule in the DFT code, with a search for lower electronic states, 2 runs (2 to 4 atoms): 6 to 9 s each on 8 vCPUs (AMD EPYC).", "HSE06-D3(BJ) single point of a molecule in the DFT code, with a search for lower electronic states, 2 runs (2 to 4 atoms): 14 to 15 s each on 8 vCPUs (AMD EPYC).", "ωB97M-V single point of a molecule in the DFT code, with a search for lower electronic states, 2 runs (2 to 4 atoms): 37 to 59 s each on 8 vCPUs (AMD EPYC, Intel Xeon).", "rev-vdW-DF2 single points on 5 structures in the DFT code, with a search for lower electronic states, 2 runs (146 atoms): 412 to 720 s each on 16 vCPUs (AMD EPYC, Intel Xeon 6975P-C).", "RPBE single points on 5 structures in the DFT code, with a search for lower electronic states, 2 runs (146 atoms): 540 to 581 s each on 16 vCPUs (Intel Xeon, Intel Xeon 6975P-C).", "HSE06-D3(BJ) single points on 5 structures in the DFT code, with a search for lower electronic states, 2 runs (146 atoms): 119 to 122 s each on one H100.", "ωB97M-V single points on 5 structures in the DFT code, with a search for lower electronic states, 2 runs (146 atoms): 287 to 301 s each on one H100.", "r²SCAN+rVV10 force constants by finite differences in the DFT code, 10 runs (142 to 146 atoms): 1,024 to 4,109 s each on 16 vCPUs (AMD EPYC, AMD EPYC 9755, Intel Xeon, Intel Xeon 6975P-C).", "r²SCAN+rVV10 force constants by finite differences in the DFT code, 2 runs (2 to 4 atoms): 19 to 50 s each on 8 vCPUs (AMD EPYC)."]}